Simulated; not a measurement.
{"series": "Splitting the dimer of Al(NH2)Z2, in the gas", "what_changes": "the ligand Z", "about": "These values are gathered from the members' own records, and the series may have further members that aren't given here. A pair of members is compared in the methods that have both. The methods disagree on it if two put it in opposite orders, each by more than any stated margin, and it's otherwise too close to tell if one is within that margin. Signs are counted likewise. A percentage is null where the mean size is within the margin. Agreement between methods doesn't show that they're right.", "quantities": [{"quantity": "the reaction's enthalpy at 298 K, in kJ/mol", "methods_and_checks": ["Single points, in Gaussian bases, on PBE0-D3(BJ) structures, with shared vibrational and spin–orbit terms. CCSD(T) is in a triple-zeta basis, with MP2's correction to quadruple zeta. A member may never have been made. The check that follows covers only the members that are marked as within it. On 20 measured enthalpies of splitting dimers (halides of Li, Na, K, Al, Ga, In, Sn and Fe, and Al2Me6), ωB97M-V is off by a mean of 5 kJ/mol (3.1%), and passes the marks that were set beforehand."], "members": [{"member": "AlH2(NH2) (Z = H)", "note": "The dimer is bridged by 2 NH2.", "ωB97M-V": 232.9, "PBE0-D3(BJ)": 242.5, "r²SCAN-D4": 241.4, "ωB97M(2)": 233.6, "CCSD(T)": 235.9}, {"member": "AlMe2(NH2) (Z = Me)", "note": "The dimer is bridged by 2 NH2.", "ωB97M-V": 231.3, "PBE0-D3(BJ)": 240.0, "r²SCAN-D4": 238.0, "ωB97M(2)": 231.4, "CCSD(T)": 234.4}, {"member": "AlCl2(NH2) (Z = Cl)", "note": "The dimer is bridged by 2 NH2.", "ωB97M-V": 275.5, "PBE0-D3(BJ)": 285.3, "r²SCAN-D4": 280.3, "ωB97M(2)": 276.6, "CCSD(T)": 276.6}], "agreement": {"margin": 4.0, "all methods": {"on_each_member's_sign": {"agree": 3, "disagree": 0}, "on_each_pair's_order": {"agree": 2, "disagree": 0, "too_close_to_tell": 1}}, "PBE0-D3(BJ) against ωB97M-V": {"on_each_member's_sign": {"agree": 3, "disagree": 0}, "on_each_pair's_order": {"agree": 2, "disagree": 0, "too_close_to_tell": 1}, "mean_difference": 9.37, "mean_absolute_difference_as_percent_of_the_mean_size": 3.8, "mean_absolute_difference_in_changes_between_members_as_percent_of_their_mean_size": 2.5}, "r²SCAN-D4 against ωB97M-V": {"on_each_member's_sign": {"agree": 3, "disagree": 0}, "on_each_pair's_order": {"agree": 2, "disagree": 0, "too_close_to_tell": 1}, "mean_difference": 6.67, "mean_absolute_difference_as_percent_of_the_mean_size": 2.7, "mean_absolute_difference_in_changes_between_members_as_percent_of_their_mean_size": 8.4}, "ωB97M(2) against ωB97M-V": {"on_each_member's_sign": {"agree": 3, "disagree": 0}, "on_each_pair's_order": {"agree": 2, "disagree": 0, "too_close_to_tell": 1}, "mean_difference": 0.633, "mean_absolute_difference_as_percent_of_the_mean_size": 0.3, "mean_absolute_difference_in_changes_between_members_as_percent_of_their_mean_size": 2.3}, "CCSD(T) against ωB97M-V": {"on_each_member's_sign": {"agree": 3, "disagree": 0}, "on_each_pair's_order": {"agree": 2, "disagree": 0, "too_close_to_tell": 1}, "mean_difference": 2.4, "mean_absolute_difference_as_percent_of_the_mean_size": 1.0, "mean_absolute_difference_in_changes_between_members_as_percent_of_their_mean_size": 4.5}}}]}